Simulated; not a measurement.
{"formula": "Sc4GeAs2P", "space_group": "P2/m", "property": "relaxed structure and formation energy", "method": {"name": "r²SCAN", "program": "dft", "known_error": "On compounds other than oxides and halides in our tests, it missed measured formation enthalpies by 0.06 eV per atom and volumes by 1.6% on average. Its competing phases and elements may have used any of our builds. Put on one zero, their energies agreed within 0.13 meV per atom in nine of ten, but about one magnetic run in fifty ended in another state."}, "notes": ["A learned potential took the relaxation's first steps, and DFT finished it. No distortion of lower symmetry was looked for, except any that an order of spins or orbitals brings, so the crystal may be unstable against one.", "The hull is built from a list of measured and predicted phases of these elements, in the same method. Most of those were relaxed by a learned potential and then loosely by DFT, which in a few left the potential's cell as it was.", "In our tests the cohesive energies of 22 transition metals missed by 0.4 eV per atom on average, and a compound carries its elements' errors in proportion.", "The states at the Fermi level are averaged over about 0.1 eV.", "A label such as Sc1 counts that element's sites, in the structure's order.", "Our list of phases has no other structure of this formula, so none was compared."], "structure": {"cell": {"a": 6.675, "b": 3.8, "c": 6.734, "beta": 108.97}, "sites": [["Sc", "2m", 0.2447, 0, 0.7436], ["Sc", "2n", 0.2512, 0.5, 0.2574], ["Ge", "1a", 0, 0, 0], ["As", "1e", 0.5, 0.5, 0], ["As", "1g", 0.5, 0, 0.5], ["P", "1f", 0, 0.5, 0.5]], "relaxed_in": "r²SCAN", "before_relaxation": {"source": "a calculated one from the Alexandria database", "space_group": "P2/m", "cell": {"a": 6.641, "b": 3.818, "c": 6.761, "beta": 109.03}, "sites": [["Sc", "2m", 0.2439, 0, 0.7419], ["Sc", "2n", 0.2505, 0.5, 0.2582], ["Ge", "1a", 0, 0, 0], ["As", "1e", 0.5, 0.5, 0], ["As", "1g", 0.5, 0, 0.5], ["P", "1f", 0, 0.5, 0.5]]}}, "values": {"formation_energy_eV_per_atom": -1.364, "energy_above_hull_meV_per_atom": 79, "cohesive_energy_eV_per_atom": 5.0, "band_gap_eV": 0.0, "states_at_fermi_level_per_eV_per_atom": 0.27, "unenhanced_sommerfeld_coefficient_mJ_per_K2_per_mol_of_atoms": 0.63, "density_g_per_cm3": 4.45, "volume_Å3_per_atom": 20.19, "magnetic_order": "none", "dimensions_of_bonding": 3, "is_polar": false, "nearest_neighbours_Å": {"Sc–P": 2.69, "Sc–As": 2.7, "Sc–Ge": 2.74}, "neighbours": {"Sc1": "2 P at 2.69 Å, 3 As (1 at 2.72 and 2 at 2.75 Å) and 1 Ge at 2.74 Å", "Sc2": "1 P at 2.69 Å, 3 As (2 at 2.70 and 1 at 2.76 Å) and 2 Ge at 2.75 Å [ScPAs₃, with angles of 90, 91 and 179°]", "Ge": "6 Sc (2 at 2.74 and 4 at 2.75 Å) [octahedron]", "As1": "6 Sc (4 at 2.75 and 2 at 2.76 Å)", "As2": "6 Sc (4 at 2.70 and 2 at 2.72 Å)", "P": "6 Sc at 2.69 Å"}, "shortest_distances_of_other_pairs_Å": {"Sc–Sc": 3.8, "Ge–Ge": 3.8}, "lowest_mixture_of_other_formulas": [{"formula": "ScAs", "space_group": "Fm-3m", "share_of_atoms": 0.5, "formation_energy_eV_per_atom": -1.593, "structure_is_from": "the Materials Project"}, {"formula": "ScGe", "space_group": "Cmcm", "share_of_atoms": 0.25, "formation_energy_eV_per_atom": -0.895, "structure_is_from": "the Materials Project"}, {"formula": "ScP", "space_group": "Fm-3m", "share_of_atoms": 0.25, "formation_energy_eV_per_atom": -1.693, "structure_is_from": "the Materials Project"}], "energy_above_that_mixture_meV_per_atom": 79}, "notes_on_the_results": {"notes": ["Through its 3 As and 2 P, Sc1 shares edges with 8 Sc, and corners with 9 Sc (Sc–P/As–Sc 90 to 180°). Through its 3 As and 1 P, Sc2 shares edges with 5 Sc, and corners with 10 Sc (Sc–As/P–Sc 90 to 180°). That count leaves out Ge.", "The formation energy is relative to hcp Sc (ferromagnetic in r²SCAN, unlike the real metal; the moments lower that metal by about 40 meV per Sc atom), diamond Ge, black As (not its usual form) and black P (measured enthalpies usually start from red P or else from white P, which lies higher).", "No lower state came from starting with parallel or opposed spins."]}, "run_times": {"relaxation_and_ground_state": ["The learned potential PET-MAD, first guess at the structure, which DFT may not use (8 atoms): 11 s on 4 vCPUs (AMD EPYC).", "r²SCAN single point, 9 runs (8 atoms): from 10 s (240 k-points, light settings) to 25 s (224 k-points, spin-polarised, light settings) on 4 vCPUs (AMD EPYC), summing to 2.2 min.", "r²SCAN single point, 5 runs: from 11 s (8 atoms, 560 k-points) to 16 s (16 atoms, 120 k-points, spin-polarised, light settings) on 16 vCPUs (AMD EPYC), summing to 69 s.", "r²SCAN relaxation, 2 runs (8 atoms): 10 s (240 k-points, 5 steps) and 17 s (560 k-points, 4 steps) on 16 vCPUs (AMD EPYC).", "r²SCAN single point with band energies (8 atoms, 250 k-points, bands at 384 k-points): 13 s on 16 vCPUs (AMD EPYC).", "Together these used 39 vCPU-minutes."]}}